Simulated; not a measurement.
{"formula": "V4Rh5Zn", "space_group": "P4/mmm", "property": "magnetic ground state among collinear orders", "method": {"name": "r²SCAN", "program": "dft", "known_error": "On metals of V to Ni other than oxides and halides in our tests, it told rightly whether a magnet has a net moment or is an antiferromagnet in 82 of 96, made strong magnets' net moments 14% too large on average, and gave moments to 13 of 22 that have no magnetic order. Its competing phases and elements may have used any of our builds. Put on one zero, their energies agreed within 0.13 meV per atom in nine of ten, but about one magnetic run in fifty ended in another state."}, "notes": ["The moments are spins alone, and a site's is that within a sphere whose radius is about 0.4 of its atom's shortest bond.", "A label such as V1 counts that element's sites, in the structure's order.", "Plain r²SCAN's moments in the antiferromagnetic metals that we tested were about right where the measured ones are large, but 1 to 2 μB too high where those are about 2 μB or less. Plain r²SCAN also gives moments, small or large, to many metals that have no magnetic order."], "caution": "Some of these results are doubtful; see the notes after them.", "values": {"magnetic_order": "antiferromagnetic", "kind_of_order_is_decided_in_this_method": false, "net_moment_μB_per_formula_unit": 0.0, "site_moments_μB": {"V1": [0.92, -0.92], "V2": [0.87, -0.87]}, "list_of_orders": [{"order": "spins opposed in none of the V1–V1 pairs at 2.78 Å, all at 3.56 Å and none of the V1–V2 pairs at 3.57 Å", "energy_meV_per_magnetic_atom": -5.7}, {"order": "spins opposed in none of the V1–V1 pairs at 2.78 Å, all at 3.56 Å and all of the V1–V2 pairs at 3.57 Å", "energy_meV_per_magnetic_atom": -3.6}, {"order": "spins opposed in none of the V1–V1 pairs at 2.78 Å, all at 3.56 Å and half of the V1–V2 pairs at 3.57 Å", "energy_meV_per_magnetic_atom": -3.1}, {"order": "the ground state's order (spins opposed in 1/4 of the V1–V1 pairs at 2.78 Å, none at 3.56 Å and none of the V1–V2 pairs at 3.57 Å)", "energy_meV_per_magnetic_atom": -1.0}, {"order": "parallel spins", "energy_meV_per_magnetic_atom": 0}, {"order": "spins opposed in all of the V1–V1 pairs at 2.78 Å and none at 3.56 Å (0.3 μB on only half of the V)", "energy_meV_per_magnetic_atom": 35}]}, "structure": {"cell": {"a": 2.781, "c": 17.518}, "sites": [["V", "2g", 0, 0, 0.1015], ["V", "2g", 0, 0, 0.3054], ["Rh", "1c", 0.5, 0.5, 0], ["Rh", "2h", 0.5, 0.5, 0.202], ["Rh", "2h", 0.5, 0.5, 0.3994], ["Zn", "1b", 0, 0, 0.5]], "relaxed_in": "r²SCAN", "starting_structure": "a calculated one from the Alexandria database"}, "ground_state": {"method": "r²SCAN", "program": "dft", "energy_above_hull_meV_per_atom": 36}, "notes_on_the_results": {"notes": ["By their coarse meshes of k-points, the list's energies can be several meV off.", "The magnetic order is undecided, since the lowest states are too close to rank with confidence. One of them has a net moment of 1.9 μB per formula unit, and the values are for another. Spins are opposed in 1/4 of the V1–V1 pairs at 2.78 Å and in 1/4 of the V2–V2 pairs at 2.78 Å. The spins form (100) layers 2.8 Å apart, two up and two down.", "This is the lowest state found from 28 collinear starts. The list's distances and energies, per V, are from rougher runs with fewer k-points, on the structure relaxed from parallel spins. With the two compared states relaxed and with the full k-points, this state lies 6.4 meV per V below parallel spins. The order that is lowest in the list ends 2.4 meV per V above this one. The list leaves out further states, from −2.0 up.", "In its magnetic order, a distortion strains the crystal by up to 0.2% and shifts atoms by up to 0.03 Å, which is averaged out in the structure that is given."]}}